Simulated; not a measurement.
{"formula": "Ni5O8", "space_group": "R-3m", "property": "electric field gradients and quadrupole couplings", "method": {"name": "r²SCAN+U (U = 2.4 eV on Ni)", "program": "our DFT code", "known_error": "In our tests on 74 crystals, none a known magnet or with a U, 83 quadrupole couplings lay typically 10% from the measured ones, but small ones can be far off, and in four salts with nearly degenerate d orbitals Fe's Mössbauer splittings were mostly 1.6 to 3 times too large."}, "notes": ["The gradients are for atoms at rest. Vzz is the tensor's principal value of largest size. A coupling is the size of eQVzz/h, for the isotope's tabulated quadrupole moment Q (Stone, IAEA, INDC(NDS)-0833, 2021). A site's number counts its element's sites in the structure's order.", "The gradients are those of the magnetic state, whose order, uneven filling of the orbitals or slight distortion can give a site a gradient or an asymmetry that the structure's symmetry forbids. Where it makes a site's atoms differ, the largest is given. An NQR line leaves out the hyperfine field of that order, which would split it.", "The remaining notes are on the crystal's structure and ground state.", "In our tests on oxides of divalent Mn or Ni, the gap in r²SCAN with a U was mostly too narrow, by up to 1.8 eV.", "r²SCAN+U can choose the wrong magnetic order, or give one to a crystal that really has none."], "caution": "Some of these results are doubtful; see the notes after them.", "structure": {"cell": {"a": 5.65, "c": 14.461}, "sites": [["Ni", "3a", 0, 0, 0], ["Ni", "3b", 0, 0, 0.5], ["Ni", "9d", 0.5, 0, 0.5], ["O", "6c", 0, 0, 0.2322], ["O", "18h", 0.1537, 0.8463, 0.0973]], "relaxed_in": "r²SCAN+U (U = 2.4 eV on Ni)", "starting_structure": "a calculated one, made by putting other elements into a structure from the Materials Project or the Crystallography Open Database and relaxing it with the learned potential PET-OMat"}, "values": {"sites": {"Ni1": {"Vzz_1e21_V_per_m2": -0.71, "asymmetry": 0.0, "isotope": "61Ni", "quadrupole_coupling_size_MHz": 2.78, "highest_NQR_line_MHz": 1.39}, "Ni2": {"Vzz_1e21_V_per_m2": 0.42, "asymmetry": 0.0, "isotope": "61Ni", "quadrupole_coupling_size_MHz": 1.63, "highest_NQR_line_MHz": 0.816}, "Ni3": {"Vzz_1e21_V_per_m2": 1.96, "asymmetry": 0.2, "isotope": "61Ni", "quadrupole_coupling_size_MHz": 7.67, "highest_NQR_line_MHz": 3.86}, "O1": {"Vzz_1e21_V_per_m2": -4.56, "asymmetry": 0.0, "Vzz_axis": "along c", "isotope": "17O", "quadrupole_coupling_size_MHz": 2.82, "highest_NQR_line_MHz": 0.847}, "O2": {"Vzz_1e21_V_per_m2": -6.56, "asymmetry": 0.61, "Vzz_axis": "towards a neighbouring Ni", "isotope": "17O", "quadrupole_coupling_size_MHz": 4.06, "highest_NQR_line_MHz": 1.15}}}, "ground_state": {"method": "r²SCAN+U", "program": "our DFT code", "energy_above_hull_meV_per_atom": 59, "magnetic_order": "ferrimagnetic"}, "notes_on_the_results": {"notes": ["By Löwdin's projections, O1's p orbital along the axis of Vzz holds 1.67 electrons, and the two across it 1.57 each on average; O2's p orbital along the axis of Vzz holds 1.79 electrons, and the two across it 1.59 each on average. These counts move charge from anions to cations, so they compare only between sites with like neighbours, and to about 0.03 electron. In our tests an imbalance of under 0.2 electron followed the gradient poorly.", "The gradient at Ni1, Ni2 and Ni3 is less sure than the known error says. In our repeats of gradients over 0.3 × 10²¹ V/m² that passed our other checks, our DFT code's and VASP's sizes differed by over a quarter at 17 of 48 sites of Ni and 12 of 44 of Ir, against 4% of all others.", "The remaining notes are on the crystal's structure and ground state.", "Its opposed Ni moments are equal, as in an antiferromagnet, and it counts as ferrimagnetic only because no symmetry relates their sites."]}, "run_times": {"this_property": ["Our DFT code, r²SCAN+U single point with electric field gradients (13 atoms, 7×7×7 k-mesh, spin-polarised): 46 s on 4 vCPUs (AMD EPYC).", "Our DFT code, r²SCAN+U single point (13 atoms, 7×7×7 k-mesh, spin-polarised): 54 s on 4 vCPUs (AMD EPYC).", "Together these used 6.7 vCPU-minutes."]}}